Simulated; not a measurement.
{"formula": "SrMg3Cu2", "space_group": "P6/mmm", "property": "relaxed structure and formation energy", "method": {"name": "r²SCAN", "program": "dft", "known_error": "On alloys and other crystals with few anions or none in our tests, it missed measured formation enthalpies by 0.05 eV per atom and volumes by 1.5% on average. Its competing phases and elements may have used any of our builds. Put on one zero, their energies agreed within 0.13 meV per atom in nine of ten, but about one magnetic run in fifty ended in another state."}, "notes": ["A learned potential took the relaxation's first steps, and DFT finished it. No distortion of lower symmetry was looked for, except any that an order of spins or orbitals brings, so the crystal may be unstable against one.", "The hull is built from a list of measured and predicted phases of these elements, in the same method. Most of those were relaxed by a learned potential and then loosely by DFT, which in a few left the potential's cell as it was.", "In our tests the cohesive energies of 22 transition metals missed by 0.4 eV per atom on average, and a compound carries its elements' errors in proportion.", "The states at the Fermi level are averaged over about 0.1 eV.", "The formation energy is relative to fcc Sr (ferromagnetic in r²SCAN, unlike the real metal; the moments lower that metal by about 8 meV per Sr atom), hcp Mg and fcc Cu."], "structure": {"cell": {"a": 5.991, "c": 4.26}, "sites": [["Sr", "1a", 0, 0, 0], ["Mg", "3g", 0.5, 0, 0.5], ["Cu", "2c", "1/3", "2/3", 0]], "relaxed_in": "r²SCAN", "before_relaxation": {"source": "a calculated one from the Alexandria database", "space_group": "P6/mmm", "cell": {"a": 5.946, "c": 4.375}, "sites": [["Sr", "1a", 0, 0, 0], ["Mg", "3g", 0.5, 0, 0.5], ["Cu", "2c", "1/3", "2/3", 0]]}}, "values": {"formation_energy_eV_per_atom": -0.031, "energy_above_hull_meV_per_atom": 88, "cohesive_energy_eV_per_atom": 2.48, "band_gap_eV": 0.0, "states_at_fermi_level_per_eV_per_atom": 0.49, "unenhanced_sommerfeld_coefficient_mJ_per_K2_per_mol_of_atoms": 1.16, "density_g_per_cm3": 3.61, "volume_Å3_per_atom": 22.07, "magnetic_order": "none", "dimensions_of_bonding": 3, "is_polar": false, "nearest_neighbours_Å": {"Mg–Cu": 2.74, "Sr–Cu": 3.46}, "neighbours": {"Sr": "6 Cu at 3.46 Å, 12 Mg at 3.68 Å and 2 Sr at 4.26 Å", "Mg": "4 Cu at 2.74 Å, 4 Mg at 3.00 Å and 4 Sr at 3.68 Å [icosahedron]", "Cu": "6 Mg at 2.74 Å, 3 Cu at 3.46 Å and 3 Sr at 3.46 Å"}, "lowest_mixture_of_other_formulas": [{"formula": "MgCu2", "space_group": "Fd-3m", "share_of_atoms": 0.5, "formation_energy_eV_per_atom": -0.126, "structure_is_from": "the Materials Project"}, {"formula": "SrMg2", "space_group": "P6_3/mmc", "share_of_atoms": 0.5, "formation_energy_eV_per_atom": -0.111, "structure_is_from": "the Materials Project"}], "energy_above_that_mixture_meV_per_atom": 88}, "notes_on_the_results": {"notes": ["Another structure of this formula, one from Alexandria in space group P6/mmm too but with its atoms arranged differently, lies 27 meV per atom below the crystal. That structure has a formation energy of −0.058 eV per atom and 22.0 Å³ per atom, and is listed with 18 atoms in its primitive cell. On its own mesh of k-points, that structure's gap is zero in r²SCAN.", "No lower state came from starting with parallel spins. The first, coarse run had moments, which died in the relaxation."]}, "run_times": {"relaxation_and_ground_state": ["The learned potential PET-MAD, first guess at the structure, which DFT may not use (6 atoms): 13 s on 4 vCPUs (AMD EPYC).", "r²SCAN single point, 5 runs (6 atoms): from 6 s (324 k-points, light settings) to 11 s (768 k-points) on 4 vCPUs (Intel Xeon), summing to 44 s.", "r²SCAN relaxation, 2 runs (6 atoms, 324 k-points, spin-polarised, 4 steps): 17 to 21 s each on 4 vCPUs (Intel Xeon).", "r²SCAN relaxation (6 atoms, 768 k-points, 7 steps): 10 s on 16 vCPUs (Intel Xeon).", "r²SCAN single point with band energies (6 atoms, 441 k-points, bands at 164 k-points): 8 s on 4 vCPUs (Intel Xeon).", "Together these used 9.5 vCPU-minutes."]}}